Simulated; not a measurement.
{"material": "amorphous HfAl₂O₅", "defect": "interstitial Na", "method": "These results are calculated by density functional theory, in the hybrid HSE06 unless a key names another functional. The film is modelled by 6 periodic cells, with no surface, which were chosen from 8 for a low energy and a wide gap. First the learned potential PET-MAD-S 1.6 quenched them from the melt at about 70 K/ps, with springs to keep hot anions from pairing. r²SCAN then aged each by keeping whichever of over 100 local disturbances lowered it, and r²SCAN+rVV10 relaxed it to zero stress. Plain r²SCAN then relaxed its atoms once more. Each site is a random hollow of a cell. The film only relaxes about the defect, and isn't melted or annealed with it, so an impurity that was there during growth may be bonded otherwise. The search can move the defect by a bond or more, and to another place at each charge. Our plane-wave PAW DFT code relaxed each charge at fixed volume and spin, first in r²SCAN (500 eV) from distorted starts and from the neighbouring charges' structures, and then in HSE06 (450 eV) from the best of those, at the k-point (¼, ¼, ¼), with Γ too for the band edges. Spin–orbit coupling and zero-point motion are left out. Charged cells have Kumagai and Oba's correction, and vertical levels that of Gake et al., both in our own code, with the film's dielectric constants from perturbation theory in r²SCAN, at Γ in one to three of its cells.", "known_error": "In our tests, mostly on vacancies, H and main-group guests in oxides and nitrides, a site's thermodynamic level in HSE06 moved by 0.05 eV in VASP at the same structures (root mean square), by 0.2 in a cell four times as large, and by 0.2 with 60% more starts, which moved a mean of six sites by 0.1. Most hardly moved, and a few by 1 eV or more. Those starts moved HSE06's vertical levels by 0.4 eV, and formation energies in both HSE06 and r²SCAN by 0.2, apart from two sites in Si₃N₄. Where we compared them, HSE06's gaps of such cells lay from about 1.5 eV under measured ones (SiO₂ and AlN) to about 1 over (Nb₂O₅), so whether a level near an edge is in a real film's gap isn't settled.", "check_against_measurements": "In HSE06, eleven vertical levels in amorphous oxides were 0.9 eV from measured absorption, photoemission and detrapping energies (root mean square), which misses our bar of 0.6, though an absorption also has the attraction that these leave out. The error in a change was 1.2 eV, against 2.1 for predicting none. HSE06's thermodynamic levels in two silicate glasses failed against redox potentials in melts: under 80% of pairs were in order, and changes were worse than predicting none. A melt compensates each charge and these cells don't, and the errors follow the defect's charge, by about 1 eV for each unit.", "definitions": "A level is the Fermi level at which two relaxed charges are equal in energy, whatever barrier lies between them. A vertical level keeps the atoms of its first charge, and has no attraction between electron and hole. Each method's edges are its own highest filled and lowest empty levels of the same cell with nothing added. They can be tail states, and they and the film's own traps can lie on the miscoordinated atoms that a fast quench leaves. U is the level at which a charge gains an electron less that at which it loses one. It is given only at sites where every carrier is on or beside the defect, and the spin on the Na changes in both steps with no bond between anions made or broken, so its mean needn't be the difference of the mean levels. A carrier counts as spread if under about half of it lies in a sphere of 15 atoms' volume. So small a cell can't hold a shallow, hydrogen-like state. A state with no unpaired electron is spin-restricted. Each method has its own state of each charge, which is the lowest that it found, except that one with a spread carrier has to be 0.7 eV lower to count, and one with a carrier trapped elsewhere 0.5 eV. Charges that weren't tried can be lower, as the film itself can trap further carriers. A bond is any contact within 0.45 Å of the covalent radii's sum that no third atom bridges at over 80°. Formation energies have the Fermi level at the method's own valence edge, and exchange atoms with bcc Na. They leave out what the glass itself gained, where undoing the defect shows a gain. If the Na held all the change, its formal valence would be the charge. An atom's spin or share is that in its Voronoi cell.", "charges_tried": ["+1", "0"], "site": "1 of 6", "place_angstrom": [7.04, 9.79, 5.45], "the_host_cells_atoms_by_number_of_bonds_in_r2scan": {"Al": {"4": 7, "5": 19, "6": 2}, "Hf": {"5": 1, "6": 4, "7": 8, "8": 1}, "O": {"2": 2, "3": 48, "4": 20}}, "structure_before_relaxing_made_from_the_r2scan_host": {"lattice_angstrom": [[10.701, 0.429, -0.087], [0.432, 10.55, 0.058], [-0.091, 0.06, 11.03]], "positions_angstrom": {"Al1": [8.18, 1.33, 3.96], "Al2": [1.84, 8.14, 5.42], "Al3": [6.03, 7.65, 1.26], "Al4": [7.5, 6.1, 3.25], "Al5": [4.05, 1.26, 1.24], "Al6": [1.04, 1.0, 4.58], "Al7": [5.02, 3.07, 10.17], "Al8": [5.67, 1.06, 7.17], "Al9": [3.54, 5.79, 11.49], "Al10": [9.41, 4.62, 0.32], "Al11": [4.93, 4.91, 3.36], "Al12": [7.87, 7.43, 9.69], "Al13": [9.04, 1.75, 6.68], "Al14": [6.92, 3.25, 7.72], "Al15": [5.75, 8.58, 8.24], "Al16": [3.57, 0.97, 8.9], "Al17": [7.53, 7.32, 6.59], "Al18": [1.52, 2.68, 6.97], "Al19": [4.56, 9.72, 5.93], "Al20": [3.55, 9.8, 3.42], "Al21": [8.38, 9.15, 2.15], "Al22": [6.75, 5.09, 10.49], "Al23": [5.56, 7.41, 4.66], "Al24": [1.27, 4.99, 5.55], "Al25": [7.17, 3.0, 2.05], "Al26": [10.53, 2.21, 2.16], "Al27": [9.54, 9.46, 4.95], "Al28": [5.02, 1.67, 4.08], "Hf29": [1.59, 10.29, 7.63], "Hf30": [3.28, 8.94, -0.15], "Hf31": [6.68, 10.73, 10.71], "Hf32": [8.6, 4.65, 5.59], "Hf33": [10.26, 10.85, 10.45], "Hf34": [10.01, 4.77, 8.39], "Hf35": [0.98, 8.99, 2.26], "Hf36": [10.34, 6.63, 2.71], "Hf37": [1.98, 3.88, 2.41], "Hf38": [4.54, 4.37, 6.23], "Hf39": [2.85, 7.07, 8.22], "Hf40": [10.35, 7.93, 7.48], "Hf41": [1.39, 2.87, 10.62], "Hf42": [0.49, 6.99, 10.68], "O43": [7.77, 4.12, 0.75], "O44": [2.21, -0.12, 9.38], "O45": [5.91, 6.91, 2.87], "O46": [2.28, 8.47, 3.8], "O47": [3.92, 5.57, 7.66], "O48": [8.78, 2.19, 2.43], "O49": [4.36, 7.45, 0.81], "O50": [1.09, 3.23, 8.57], "O51": [11.25, 6.41, 8.71], "O52": [6.91, 9.18, 9.52], "O53": [6.84, 9.27, 1.28], "O54": [7.34, 1.5, 7.35], "O55": [7.25, 6.62, 4.98], "O56": [9.96, 6.26, 0.68], "O57": [0.4, 1.39, 6.24], "O58": [4.9, 4.82, 10.82], "O59": [1.22, 8.4, 8.51], "O60": [2.63, 2.28, 1.32], "O61": [0.47, 9.01, 6.15], "O62": [5.11, 2.75, 7.21], "O63": [5.61, 2.14, 0.77], "O64": [2.95, 10.68, 4.95], "O65": [8.56, 2.8, 5.08], "O66": [6.7, 4.52, 6.45], "O67": [4.15, 0.7, 2.89], "O68": [4.6, 5.9, 4.83], "O69": [1.1, 2.42, 3.57], "O70": [1.18, 7.02, 1.69], "O71": [2.02, 4.62, 0.33], "O72": [8.42, 10.05, 3.61], "O73": [3.07, 8.68, 6.64], "O74": [6.48, 3.74, 9.33], "O75": [4.26, 8.16, 9.1], "O76": [5.04, 10.22, 7.71], "O77": [9.79, 9.53, 1.17], "O78": [8.03, 0.95, 10.65], "O79": [5.19, 0.65, 5.5], "O80": [3.66, 5.06, 2.17], "O81": [6.91, 6.78, 0.01], "O82": [4.58, 10.53, 11.15], "O83": [8.78, 3.42, 7.53], "O84": [1.17, 5.21, 3.82], "O85": [10.11, 3.74, 10.13], "O86": [3.32, 2.5, 9.88], "O87": [9.06, 6.25, 7.04], "O88": [5.36, 1.34, 9.22], "O89": [10.69, 4.52, 6.23], "O90": [0.11, 0.19, 3.27], "O91": [10.96, 1.52, 0.46], "O92": [6.58, 1.87, 3.36], "O93": [1.4, 6.61, 6.29], "O94": [8.47, 5.59, 9.7], "O95": [8.94, 0.54, 5.42], "O96": [8.76, 8.59, 6.32], "O97": [2.52, 6.86, 10.29], "O98": [2.85, 9.69, 1.76], "O99": [2.57, 1.3, 7.43], "O100": [10.47, 8.35, 3.78], "O101": [6.9, 7.16, 8.23], "O102": [4.43, 3.36, 4.22], "O103": [6.62, 4.52, 2.99], "O104": [9.51, 8.24, 9.44], "O105": [2.5, 3.84, 6.05], "O106": [8.4, 7.4, 2.43], "O107": [5.84, 8.25, 6.37], "O108": [10.1, 0.73, 8.36], "O109": [1.08, 8.97, 11.05], "O110": [10.76, 3.94, 1.51], "O111": [9.09, 5.32, 3.73], "O112": [4.79, 8.92, 4.29], "Na113": [7.04, 9.79, 5.45]}}, "gap_in_hse06_ev": 5.98, "gap_in_r2scan_ev": 4.72, "levels": [{"charges": "+1/0", "above_valence_edge_in_hse06_ev": 5.15, "below_conduction_edge_in_hse06_ev": 0.83, "above_valence_edge_in_r2scan_ev": 4.23, "notes_on_hse06": ["Here a carrier lies mainly on the film's atoms beyond the defect's first neighbours at charge 0, in a trap that the film has anyway or that the defect made."]}], "gained_by_the_glass_itself_in_hse06_ev": 0.17, "gained_by_the_glass_itself_in_r2scan_ev": 0.24, "states_in_hse06": [{"charge": "+1", "unpaired_electrons": 0, "lowest_of_the_charges_tried_at_fermi_levels": "below 5.15 eV", "formation_energy_in_r2scan_ev": -4.44, "correction_included_in_hse06_ev": 0.23, "bonds_of_the_added_Na": "O at 2.25, O at 2.32, O at 2.32, O at 2.45, O at 2.51, O at 2.62, O at 2.63 Å", "unpaired_electrons_tried_in_either_method": [0], "starts": {"HSE06": 1, "r²SCAN": 10}, "largest_force_ev_per_angstrom": 0.016, "relaxed_positions_of_atoms_that_moved_over_0.15_angstrom": {"Al1": [8.43, 1.25, 3.89], "Al2": [1.61, 8.17, 5.32], "Al4": [7.46, 6.38, 3.54], "Al8": [5.5, 1.21, 7.18], "Al10": [9.3, 4.82, 0.31], "Al11": [5.07, 5.13, 3.2], "Al13": [8.9, 1.37, 7.15], "Al16": [3.47, 0.96, 9.19], "Al17": [7.73, 6.79, 6.57], "Al18": [1.78, 2.6, 6.97], "Al19": [4.15, 10.25, 5.96], "Al23": [5.09, 7.37, 5.09], "Al24": [1.5, 4.99, 5.55], "Al25": [7.39, 3.2, 2.3], "Al26": [10.4, 2.63, 2.16], "Al28": [5.05, 1.78, 3.89], "Hf32": [9.02, 4.33, 5.58], "Hf33": [10.29, 11.0, 10.64], "Hf34": [10.16, 4.68, 8.44], "Hf36": [10.37, 6.42, 2.66], "Hf37": [2.46, 3.82, 2.54], "Hf38": [4.57, 4.81, 6.64], "Hf39": [2.95, 7.17, 8.11], "O44": [1.89, 0.18, 9.55], "O46": [2.45, 8.46, 3.84], "O47": [3.57, 5.31, 8.22], "O48": [8.76, 2.04, 2.21], "O49": [4.4, 7.58, 0.72], "O50": [1.12, 2.96, 8.57], "O54": [7.2, 1.56, 7.44], "O55": [6.85, 7.12, 5.09], "O56": [9.87, 6.46, 0.59], "O57": [0.7, 1.3, 6.27], "O61": [0.36, 9.01, 6.31], "O62": [5.28, 3.05, 7.12], "O63": [5.55, 1.99, 0.56], "O64": [3.0, 10.89, 4.66], "O65": [9.15, 2.77, 4.56], "O66": [7.09, 4.82, 6.51], "O67": [4.44, 0.52, 2.77], "O68": [4.49, 5.72, 4.78], "O69": [1.07, 2.38, 3.39], "O71": [2.07, 4.52, 0.52], "O73": [2.82, 9.05, 6.58], "O75": [4.12, 8.53, 9.07], "O76": [5.54, 9.89, 7.13], "O77": [9.81, 9.73, 1.27], "O78": [8.01, 0.91, 10.46], "O79": [4.94, 1.06, 5.46], "O80": [3.7, 5.39, 2.15], "O82": [4.46, 10.59, 10.95], "O83": [8.92, 3.23, 7.48], "O84": [1.3, 5.09, 3.82], "O85": [10.29, 3.98, 10.3], "O87": [9.3, 6.08, 7.07], "O88": [5.22, 1.12, 8.98], "O89": [10.99, 4.42, 6.27], "O90": [-0.12, 0.0, 3.63], "O91": [10.94, 1.81, 0.58], "O92": [6.74, 1.98, 3.5], "O93": [1.59, 6.63, 6.3], "O95": [8.72, 0.53, 5.61], "O96": [8.79, 8.36, 6.26], "O99": [2.93, 1.06, 7.41], "O100": [10.72, 8.28, 3.99], "O101": [6.94, 7.21, 8.06], "O102": [4.27, 3.33, 3.43], "O103": [6.81, 4.63, 3.25], "O105": [2.77, 3.84, 6.08], "O107": [4.68, 7.16, 6.85], "O108": [9.96, 0.64, 8.41], "O110": [10.21, 4.4, 1.89], "O111": [9.06, 5.76, 4.22], "O112": [4.81, 9.03, 4.64], "Na113": [6.93, 9.73, 5.28]}}, {"charge": "0", "unpaired_electrons": 1, "carriers": "some trapped elsewhere in the film", "lowest_of_the_charges_tried_at_fermi_levels": "above 5.15 eV", "formation_energy_in_r2scan_ev": -0.22, "bonds_of_the_added_Na": "O at 2.24, O at 2.31, O at 2.33, O at 2.49, O at 2.50, O at 2.57, O at 2.59 Å", "atoms_with_most_spin": [{"atom": "Hf37", "spin": 0.29, "from_the_added_atom_angstrom": 6.8, "bonds": "O at 2.07, O at 2.07, O at 2.17, O at 2.18, O at 2.19, O at 2.22 Å"}, {"atom": "Hf41", "spin": 0.23, "from_the_added_atom_angstrom": 8.3, "bonds": "O at 2.03, O at 2.07, O at 2.09, O at 2.10, O at 2.18, O at 2.23 Å"}, {"atom": "Al26", "spin": 0.12, "from_the_added_atom_angstrom": 6.2, "bonds": "O at 1.75, O at 1.78, O at 1.80, O at 1.86 Å"}], "unpaired_electrons_tried_in_either_method": [1], "starts": {"HSE06": 2, "r²SCAN": 22}, "largest_force_ev_per_angstrom": 0.014, "relaxed_positions_of_atoms_that_moved_over_0.15_angstrom": {"Al1": [8.41, 1.25, 3.89], "Al2": [1.62, 8.15, 5.31], "Al4": [7.41, 6.37, 3.55], "Al5": [4.14, 1.14, 1.19], "Al8": [5.51, 1.19, 7.15], "Al10": [9.25, 4.88, 0.33], "Al11": [5.0, 5.04, 3.2], "Al13": [8.9, 1.39, 7.11], "Al16": [3.45, 0.97, 9.17], "Al17": [7.75, 6.8, 6.55], "Al18": [1.73, 2.61, 6.98], "Al19": [4.15, 10.24, 5.93], "Al23": [5.07, 7.35, 5.06], "Al24": [1.5, 4.97, 5.54], "Al25": [7.44, 3.22, 2.32], "Al26": [10.45, 2.73, 2.01], "Al27": [9.7, 9.48, 4.97], "Al28": [5.04, 1.77, 3.85], "Hf32": [9.02, 4.35, 5.62], "Hf33": [10.29, 10.93, 10.59], "Hf34": [10.15, 4.66, 8.49], "Hf36": [10.33, 6.44, 2.69], "Hf37": [2.34, 3.81, 2.45], "Hf38": [4.56, 4.79, 6.64], "Hf39": [2.95, 7.16, 8.1], "Hf41": [1.5, 2.85, 10.72], "O44": [1.91, 0.13, 9.53], "O46": [2.46, 8.43, 3.83], "O47": [3.58, 5.31, 8.23], "O48": [8.84, 2.09, 2.27], "O49": [4.39, 7.58, 0.73], "O50": [1.06, 2.92, 8.59], "O54": [7.2, 1.56, 7.44], "O55": [6.82, 7.13, 5.09], "O56": [9.83, 6.52, 0.58], "O57": [0.66, 1.29, 6.27], "O60": [2.79, 2.17, 1.27], "O61": [0.38, 9.0, 6.3], "O62": [5.28, 3.04, 7.1], "O63": [5.57, 1.97, 0.51], "O64": [2.99, 10.88, 4.64], "O65": [9.0, 2.75, 4.68], "O66": [7.08, 4.82, 6.51], "O67": [4.46, 0.48, 2.76], "O68": [4.47, 5.69, 4.78], "O69": [0.98, 2.33, 3.39], "O73": [2.83, 9.04, 6.56], "O75": [4.14, 8.51, 9.06], "O76": [5.55, 9.88, 7.1], "O77": [9.81, 9.7, 1.27], "O78": [8.0, 0.88, 10.46], "O79": [4.95, 1.05, 5.44], "O80": [3.67, 5.37, 2.14], "O82": [4.47, 10.56, 10.94], "O83": [8.91, 3.24, 7.53], "O84": [1.24, 5.07, 3.82], "O85": [10.26, 4.02, 10.37], "O87": [9.3, 6.07, 7.1], "O88": [5.2, 1.08, 8.94], "O89": [10.99, 4.4, 6.28], "O90": [-0.15, -0.16, 3.76], "O91": [10.91, 1.72, 0.52], "O92": [6.73, 1.96, 3.43], "O93": [1.59, 6.61, 6.29], "O95": [8.68, 0.49, 5.61], "O96": [8.82, 8.34, 6.22], "O99": [2.9, 1.07, 7.39], "O100": [10.72, 8.23, 3.98], "O101": [6.94, 7.21, 8.04], "O102": [4.25, 3.3, 3.41], "O103": [6.78, 4.63, 3.24], "O105": [2.76, 3.83, 6.1], "O107": [4.67, 7.15, 6.82], "O108": [9.95, 0.62, 8.38], "O110": [10.04, 4.49, 1.95], "O111": [9.01, 5.79, 4.27], "O112": [4.8, 9.02, 4.62], "Na113": [6.95, 9.68, 5.27]}}]}